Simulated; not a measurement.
{"formula": "TiV4Si3", "space_group": "I4/mcm", "property": "altermagnetism and spin splitting", "method": {"name": "r²SCAN", "program": "dft", "known_error": "Its classing of a given order agreed with a second analysis for all 137 antiferromagnets in our tests, and r²SCAN overstated the largest splitting by 40% in the one metal that we set against photoemission (Yang et al., arXiv:2405.12575)."}, "caution": "The crystal's structure or ground state is in some doubt; see the notes after the results.", "values": {"is_altermagnet": true, "largest_spin_moment_within_a_sphere_μB": 0.81, "wave_type": "g", "mean_splitting_in_the_top_1_eV_of_filled_states_eV": 0.02, "mean_splitting_in_the_bottom_1_eV_of_empty_states_eV": 0.029, "largest_splitting_in_those_filled_states_eV": 0.19, "largest_spin_polarisation_of_a_current_percent": 0, "is_clearly_below_other_sorts_of_order": null, "best_other_order_less_best_altermagnet_meV_per_magnetic_atom": 6.3}, "structure": {"cell": {"a": 9.53, "c": 4.706}, "sites": [["Ti", "4b", 0, 0.5, 0.25], ["V", "16k", 0.0732, 0.2209, 0], ["Si", "4a", 0, 0, 0.25], ["Si", "8h", 0.1699, 0.6699, 0]], "relaxed_in": "r²SCAN", "starting_structure": "a calculated one from the Materials Project"}, "ground_state": {"method": "r²SCAN", "program": "dft", "energy_above_hull_meV_per_atom": 91, "magnetic_order": "antiferromagnetic"}, "notes_on_the_results": {"notes": ["In the calculated order, spins are opposed in all of the V–V pairs at 2.74 Å and in all at 2.77 Å. The real crystal's pattern can be another.", "It is an altermagnet, of g-wave type. No translation or inversion takes one spin's atoms to the other's, but a twofold rotation does. So the two spins' bands are split, with a sign that changes across four surfaces through Γ. Of the orders that were searched, the best that isn't an altermagnet lies 6.3 meV per V higher. An order that alternates from cell to cell is no altermagnet. For each of the 3 distinct ways to double the cell, the one that is most like this order was also run, with no atom moved from this order's own relaxed structure. The lowest of those, which alternates across the (110) planes, lies 9 meV per V higher. Its moments died away in that run. Of the others, 1 couldn't be compared, since it turned into an altermagnet as the electrons converged. One more start in a doubled cell had only some of the spins alternate. Its cell and atoms were relaxed, after which its last run ends as an altermagnet, and isn't counted. The energy that is given for the best other order counts the lowest of the doubled cells too.", "The splittings leave out spin–orbit coupling, and are between each band and the same band of the other spin at its k-point. A mean splitting is over a mesh of 1,009 k-points that is skewed to keep off the planes where symmetry allows no splitting. The largest splitting found in the top 1 eV of the filled states is 0.19 eV, between −0.44 and −0.25 eV from the Fermi level, at a point near k = (0.59, 0.18, 0.11). Bands are paired in order of energy, which understates a splitting where they cross. By its symmetry, a current is unpolarised in every direction. Here k is in the reciprocal axes of the conventional cell.", "The remaining notes are on the crystal's structure and ground state.", "DFT often gives a metal weak moments that the real one lacks, so this one's may not be real."]}, "run_times": {"this_property": ["r²SCAN single point with band energies (16 atoms, 648 k-points, bands at 504 k-points, spin-polarised): 1.8 min on 16 vCPUs (Intel Xeon).", "r²SCAN single point, 6 runs (spin-polarised): from 23 s (16 atoms, 192 k-points) to 3.8 min (32 atoms, 96 k-points) on 16 vCPUs, summing to 8.6 min.", "r²SCAN relaxation (32 atoms, 96 k-points, spin-polarised, 3 steps): 20 min on 16 vCPUs (Intel Xeon).", "r²SCAN single point (32 atoms, 96 k-points, spin-polarised): 91 s on 4 vCPUs (Intel Xeon).", "Together these used 8.2 vCPU-hours."]}}